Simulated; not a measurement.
{"material": "amorphous SiO₂/largely crystalline HfO₂ with an oxide layer of 50% Ba and 50% Tl", "family": "dipole layers between amorphous silica and largely crystalline hafnia", "design": {"dopant": "Tl", "codopant": "Ba", "share": 50}, "added_cations_1e14_per_cm2": {"Ba": 3.63, "Tl": 3.63}, "method": "Learned potentials made this structure. NEP89 quenched the two films, and PET-MAD relaxed them, and then, with every mass set to 25 u, melted the middle of the stack at 5000 K, held it at 3200 K for 4.5 ps, cooled it to 1400 K in 9 ps and then to 100 K, and relaxed it. r²SCAN at 500 eV (PAW, Γ point, dipole correction) then relaxed it for up to 12 steps, towards 0.12 eV/Å. Atoms tagged 0 stayed where the potentials put them, and those tagged 2 moved as one body. The undoped stacks' and crystalline oxides' values were calculated beforehand in the DFT code, with the same PAW files. A threshold shift is the vacuum step of a blank, which is the same stack with a layer of HfO₂, less this stack's.", "check_against_measurements": "This method missed its check: for six elements, differences between mean shifts were 0.32 V off, where 0.25 was allowed and predicting no change gives 0.44. That supports a large change's direction, and not its size. The other quantities are unchecked. No measured shift was compared for Ba. No measured shift was compared for Tl.", "limits": "There is no silicon channel, gate metal or fixed charge, and the layer was put at the interface by hand. The potentials have no explicit long-range electrostatics. PET-MAD's energies favour large dipoles more than r²SCAN's do, so it probably exaggerates differences between layers. The slab's free faces can set its gap. The melt's height is fixed by an assumed volume for each oxide, which the added thickness mostly repeats.", "note": "This is one small glass. Its step scatters from glass to glass by 0.6 to 1.2 V, depending on the layer, so only the mean of many is a prediction. A state's shares are as the DFT code divides it among the atoms, and another division would give other shares.", "zero_of_the_shifts": "The blank only adds HfO₂ to HfO₂, which should shift nothing, yet its vacuum step lies 0.26 ± 0.05 V from that of the stack with no layer, for an unknown cause. So the zero of these shifts is unsure by about that much, and those from the blank were mostly more negative than the measured ones.", "threshold_shift_of_all_cells_V": {"mean": -1.198, "standard_error": 0.087, "cells": 123, "mean_from_the_stack_with_no_layer": -0.944}, "r2SCAN": {"vacuum_step_hafnia_less_silica_eV": -0.583, "slab_gap_eV": 3.277, "highest_filled_state_shares": {"O": 0.66, "Si": 0.0, "Hf": 0.03, "Ba": 0.02, "Tl": 0.29}, "lowest_empty_state_shares": {"O": 0.3, "Si": 0.01, "Hf": 0.03, "Ba": 0.12, "Tl": 0.53}, "threshold_shift_V": -0.786, "largest_force_left_eV_per_angstrom": 0.763, "dopants": {"Ba": {"effective_coordination_number": 4.47, "oxygen_bond_angstrom": 2.655, "share_of_its_oxygens_on_Si": 0.44, "share_of_its_oxygens_on_Hf": 0.56}, "Tl": {"effective_coordination_number": 2.69, "oxygen_bond_angstrom": 2.521, "share_of_its_oxygens_on_Si": 0.18, "share_of_its_oxygens_on_Hf": 0.82}}, "Si_O_Si_bridges": 46, "oxygens_on_one_Si": 4, "O_O_bonds": 0}, "structure_from_the_learned_potentials": {"cell_angstrom": [10.5, 10.5, 29.0], "elements": "O O Si O O O O Si Si O O Si O O O Si O O Si Si Si O O Si O O O Si O O Si Si O O O O O Si Si O O O Si Si O O Si O O Si O O O O O O O O O Si O Si Si O O O O Si Si O O Si Hf O O O Hf Hf O O O Hf O Hf O Hf Hf O O Hf Hf O O O O Hf O O O O Hf Hf O Hf Hf O O O O O O O O O Hf Hf Hf Hf O O O O O Hf O O Hf O O O O Hf O O O Hf Hf O O O Hf O O O O Ba O Tl Tl Tl O Ba O O Tl Ba O Ba", "tags": "10001011101011000110110111110011001110110101000100010101111001010000100011221212111121222222212221121212211211221112122212211111111212221122122111111111111111", "positions_angstrom": [[9.802, 1.676, 11.037], [0.514, 7.755, 7.865], [7.578, 5.099, 5.904], [5.448, 2.96, 7.258], [0.364, 9.931, 10.542], [6.96, 9.418, 5.686], [0.719, 8.177, 12.508], [10.392, 5.026, 10.99], [2.614, 0.586, 9.246], [1.35, 4.02, 5.319], [3.173, 2.288, 12.835], [0.034, 3.964, 6.304], [1.26, 1.48, 9.227], [4.288, 10.308, 12.83], [3.249, 5.728, 5.55], [6.077, 6.374, 8.157], [7.47, 6.648, 5.33], [10.162, 6.147, 9.833], [10.402, 0.838, 9.823], [3.808, 7.034, 6.314], [8.467, 2.6, 11.266], [9.129, 4.045, 10.853], [5.039, 7.69, 5.485], [8.216, 9.33, 11.805], [1.457, 4.449, 10.853], [8.032, 9.949, 10.309], [7.393, 2.022, 10.133], [5.183, 6.534, 11.179], [6.71, 7.757, 7.59], [0.316, 5.029, 7.495], [6.94, 0.522, 9.64], [3.007, 0.811, 12.342], [4.504, 6.445, 7.688], [2.979, 3.756, 7.391], [7.949, 2.564, 12.768], [2.963, 0.334, 10.79], [10.331, 5.736, 12.466], [4.164, 3.02, 8.215], [9.88, 7.27, 12.836], [9.422, 10.054, 12.696], [4.05, 3.232, 5.067], [2.127, 6.017, 8.928], [5.555, 2.891, 5.651], [0.474, 9.74, 12.16], [9.461, 0.794, 8.498], [3.743, 1.508, 8.623], [9.966, 0.881, 6.968], [5.6, 0.115, 10.484], [0.534, 10.145, 6.656], [2.902, 4.169, 5.799], [2.411, 9.718, 8.395], [6.019, 6.26, 9.779], [6.595, 4.036, 5.139], [5.718, 5.902, 12.524], [0.008, 2.388, 6.691], [8.678, 7.771, 11.799], [4.954, 8.166, 11.284], [3.616, 5.952, 11.065], [1.597, 0.115, 12.939], [0.559, 6.25, 8.506], [9.084, 4.483, 5.738], [5.351, 9.642, 11.761], [1.488, 8.949, 7.309], [3.946, 3.928, 9.586], [8.576, 0.774, 6.158], [6.12, 1.372, 5.476], [6.996, 5.216, 7.439], [7.029, 0.372, 6.412], [2.796, 5.029, 10.007], [2.605, 8.134, 6.423], [6.599, 0.377, 8.037], [6.583, 7.89, 5.966], [4.064, 6.003, 16.834], [2.089, 5.417, 16.383], [6.575, 5.452, 23.925], [1.656, 0.204, 22.119], [4.344, 3.782, 19.802], [2.767, 8.95, 22.401], [4.152, 6.928, 15.116], [9.433, 3.702, 21.921], [2.94, 5.458, 20.302], [1.593, 8.984, 18.388], [5.469, 7.177, 18.03], [9.574, 3.866, 19.765], [4.133, 1.954, 23.889], [1.66, 5.409, 18.614], [0.181, 0.2, 23.506], [4.186, 0.204, 21.925], [9.382, 1.953, 23.881], [2.77, 1.953, 22.41], [8.017, 5.451, 22.397], [9.38, 5.456, 23.877], [6.577, 8.946, 23.926], [3.452, 1.942, 20.151], [1.324, 1.952, 23.933], [5.432, 0.198, 23.51], [4.184, 3.7, 21.926], [0.229, 5.524, 20.138], [5.501, 5.536, 19.963], [6.903, 3.699, 22.118], [4.329, 7.266, 19.809], [5.43, 7.198, 23.504], [0.666, 3.618, 18.555], [5.431, 3.699, 23.511], [8.019, 1.95, 22.403], [8.203, 5.411, 20.254], [2.964, 7.177, 18.251], [1.654, 3.701, 22.12], [5.948, 0.522, 18.571], [3.324, 10.11, 18.003], [9.431, 7.2, 21.914], [6.903, 0.2, 22.116], [0.227, 8.779, 19.957], [9.371, 7.466, 14.323], [7.404, 1.91, 18.131], [0.178, 3.701, 23.509], [6.888, 8.928, 18.319], [2.767, 5.453, 22.403], [1.323, 5.454, 23.927], [9.435, 0.205, 21.918], [5.916, 5.097, 16.627], [4.181, 7.199, 21.919], [6.576, 1.948, 23.93], [4.266, 0.073, 19.68], [8.625, 1.941, 20.03], [6.029, 3.254, 18.872], [9.614, 10.498, 19.81], [2.966, 8.943, 20.28], [8.378, 3.909, 18.134], [6.846, 9.001, 16.361], [3.492, 4.35, 18.115], [0.178, 7.201, 23.501], [8.217, 8.912, 20.231], [1.65, 7.202, 22.109], [4.134, 8.949, 23.876], [8.017, 8.95, 22.395], [6.851, 5.368, 18.446], [6.789, 9.512, 12.587], [6.901, 7.2, 22.108], [1.325, 8.948, 23.926], [9.519, 7.155, 19.748], [9.382, 8.952, 23.871], [4.132, 5.454, 23.881], [1.184, 9.209, 16.481], [5.503, 8.905, 19.903], [9.264, 9.847, 15.741], [0.723, 0.404, 18.755], [1.841, 1.964, 17.243], [10.217, 5.801, 16.111], [9.5, 2.893, 14.794], [8.447, 10.47, 18.16], [6.751, 6.889, 14.743], [8.06, 7.111, 18.265], [0.376, 7.033, 18.137], [6.087, 2.317, 14.423], [3.163, 4.846, 13.511], [7.746, 1.88, 16.176], [3.513, 9.42, 15.514]]}, "structure_after_r2SCAN": {"cell_angstrom": [10.5, 10.5, 29.0], "elements": "O O Si O O O O Si Si O O Si O O O Si O O Si Si Si O O Si O O O Si O O Si Si O O O O O Si Si O O O Si Si O O Si O O Si O O O O O O O O O Si O Si Si O O O O Si Si O O Si Hf O O O Hf Hf O O O Hf O Hf O Hf Hf O O Hf Hf O O O O Hf O O O O Hf Hf O Hf Hf O O O O O O O O O Hf Hf Hf Hf O O O O O Hf O O Hf O O O O Hf O O O Hf Hf O O O Hf O O O O Ba O Tl Tl Tl O Ba O O Tl Ba O Ba", "tags": "10001011101011000110110111110011001110110101000100010101111001010000100011221212111121222222212221121212211211221112122212211111111212221122122111111111111111", "positions_angstrom": [[9.765, 1.488, 11.102], [0.514, 7.755, 7.865], [7.578, 5.099, 5.904], [5.448, 2.96, 7.258], [0.321, 9.779, 10.432], [6.96, 9.418, 5.686], [0.592, 7.883, 12.338], [10.362, 4.823, 10.807], [2.624, 0.57, 9.268], [1.35, 4.02, 5.319], [3.074, 1.917, 12.942], [0.034, 3.964, 6.304], [1.253, 1.444, 9.292], [4.2, 9.968, 12.813], [3.249, 5.728, 5.55], [6.077, 6.374, 8.157], [7.47, 6.648, 5.33], [10.122, 6.059, 9.782], [10.395, 0.748, 9.831], [3.808, 7.034, 6.314], [8.475, 2.506, 11.226], [9.166, 3.809, 10.525], [5.039, 7.69, 5.485], [8.12, 9.098, 11.716], [1.451, 4.321, 10.718], [7.961, 9.79, 10.24], [7.365, 1.896, 10.173], [5.194, 6.47, 11.131], [6.71, 7.757, 7.59], [0.316, 5.029, 7.495], [6.9, 0.422, 9.651], [2.925, 0.466, 12.391], [4.504, 6.445, 7.688], [2.979, 3.756, 7.391], [8.05, 2.7, 12.731], [2.939, 0.188, 10.791], [10.19, 5.437, 12.294], [4.164, 3.02, 8.215], [9.745, 6.971, 12.646], [9.351, 9.78, 12.602], [4.05, 3.232, 5.067], [2.128, 6.036, 8.958], [5.555, 2.891, 5.651], [0.379, 9.459, 12.027], [9.461, 0.794, 8.498], [3.743, 1.508, 8.623], [9.966, 0.881, 6.968], [5.537, 0.051, 10.465], [0.534, 10.145, 6.656], [2.902, 4.169, 5.799], [2.411, 9.718, 8.395], [6.018, 6.15, 9.737], [6.595, 4.036, 5.139], [5.925, 5.996, 12.421], [0.008, 2.388, 6.691], [8.585, 7.549, 11.618], [4.851, 8.077, 11.051], [3.638, 5.822, 11.119], [1.486, -0.228, 12.884], [0.559, 6.25, 8.506], [9.084, 4.483, 5.738], [5.282, 9.488, 11.676], [1.488, 8.949, 7.309], [3.972, 3.922, 9.568], [8.576, 0.774, 6.158], [6.12, 1.372, 5.476], [6.996, 5.216, 7.439], [7.029, 0.372, 6.412], [2.806, 5.003, 10.0], [2.605, 8.134, 6.423], [6.599, 0.377, 8.037], [6.583, 7.89, 5.966], [4.472, 4.294, 16.548], [2.437, 3.814, 16.119], [6.974, 3.71, 23.609], [2.055, -1.538, 21.803], [4.703, 2.063, 19.502], [3.166, 7.209, 22.085], [4.545, 5.327, 14.925], [9.831, 1.961, 21.605], [3.322, 3.7, 19.971], [1.987, 7.252, 17.983], [5.886, 5.325, 17.779], [9.979, 2.141, 19.444], [4.531, 0.212, 23.573], [2.037, 3.678, 18.276], [0.579, -1.541, 23.19], [4.585, -1.537, 21.609], [9.78, 0.212, 23.564], [3.168, 0.212, 22.094], [8.416, 3.71, 22.081], [9.778, 3.715, 23.56], [6.975, 7.205, 23.61], [3.791, 0.219, 19.834], [1.722, 0.21, 23.617], [5.83, -1.544, 23.194], [4.582, 1.959, 21.61], [0.612, 3.799, 19.799], [5.886, 3.783, 19.725], [7.301, 1.958, 21.802], [4.711, 5.519, 19.523], [5.829, 5.457, 23.188], [1.099, 1.842, 18.283], [5.829, 1.958, 23.195], [8.417, 0.209, 22.087], [8.594, 3.707, 19.935], [3.38, 5.443, 17.965], [2.052, 1.96, 21.804], [6.262, -1.123, 18.344], [3.66, 8.442, 17.686], [9.829, 5.459, 21.598], [7.302, -1.542, 21.8], [0.643, 7.098, 19.631], [9.253, 7.037, 14.139], [7.74, 0.207, 17.917], [0.577, 1.96, 23.193], [7.221, 7.199, 17.979], [3.166, 3.712, 22.087], [1.721, 3.712, 23.611], [9.833, -1.536, 21.602], [6.335, 3.337, 16.297], [4.58, 5.457, 21.603], [6.974, 0.206, 23.614], [4.616, -1.653, 19.389], [9.031, 0.202, 19.715], [6.398, 1.594, 18.562], [9.975, 8.74, 19.454], [3.374, 7.2, 19.967], [8.787, 2.22, 17.843], [6.698, 7.358, 16.133], [3.868, 2.581, 17.768], [0.577, 5.459, 23.185], [8.636, 7.196, 19.934], [2.048, 5.46, 21.793], [4.532, 7.208, 23.56], [8.416, 7.209, 22.079], [7.248, 3.65, 18.201], [6.708, 9.313, 12.487], [7.3, 5.459, 21.792], [1.723, 7.207, 23.61], [9.913, 5.458, 19.455], [9.781, 7.21, 23.555], [4.53, 3.712, 23.565], [1.636, 7.209, 16.066], [5.886, 7.17, 19.537], [10.043, 8.885, 15.615], [0.906, -1.43, 18.091], [2.401, 0.407, 16.886], [10.793, 5.086, 15.653], [9.549, 1.856, 14.49], [8.73, 8.724, 17.836], [7.208, 5.294, 14.424], [8.459, 5.436, 17.926], [0.783, 5.339, 17.884], [6.026, 1.24, 14.932], [2.766, 4.284, 13.43], [7.965, 0.295, 15.975], [4.344, 7.917, 15.237]]}, "run_times": ["melt and quench of 2 cells with the learned potential PET-MAD, 64 runs (158 atoms): 1,939 to 5,186 s each on 4 vCPUs (AMD EPYC, Intel Xeon).", "r²SCAN relaxation, 123 runs (158 atoms): 122 to 1,612 s each on 16 vCPUs (AMD EPYC, Intel Xeon).", "HSE06 single point, 4 runs (158 atoms): 371 to 1,193 s each on 16 vCPUs (AMD EPYC, Intel Xeon)."]}